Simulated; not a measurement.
{"formula": "Co2P3O10", "space_group": "C2/c", "property": "effective masses", "method": {"name": "r²SCAN+U without spin–orbit coupling or phonons, as the bare bands' conductivity masses, averaged over each edge's carriers at 300 K", "program": "The DFT code and BoltzTraP2 26.3.1", "known_error": "Our tests don't cover masses that fail their checks, or that are from a gap under 0.1 eV."}, "notes": ["Carrier masses, by BoltzTraP2 on the DFT code's bands in r²SCAN+U without spin–orbit coupling, whose gap is 0.07 eV. They are averaged over the carriers in all of a band edge's valleys at 300 K, with one relaxation time. Below, k is in the reciprocal axes of the conventional cell. The figures in these notes are only a guide, and aren't given as values.", "Values are capped at 50 mₑ. A heavier mass is only rough, and the interpolation's noise can make it far too light.", "These masses can depend strongly on the U, and with the same U two codes differed by a quarter in one of our tests. Real carriers in such a crystal may hop as small polarons, which are left out.", "The remaining notes are on the crystal's structure and ground state.", "In our tests on oxides, the gap in r²SCAN with a U missed measured ones by 0.5 eV on average, and was about as often too wide as too narrow.", "r²SCAN+U can choose the wrong magnetic order, or give one to a crystal that really has none."], "caution": "Some of these results are doubtful; see the notes after them.", "structure": {"cell": {"a": 13.455, "b": 7.894, "c": 9.384, "beta": 114.44}, "sites": [["Co", "8f", 0.2634, -0.0451, 0.0111], ["P", "4e", 0, 0.5725, 0.25], ["P", "8f", 0.1856, 0.2322, 0.7511], ["O", "8f", 0.0623, 0.3035, 0.6816], ["O", "8f", 0.0786, 0.472, 0.3846], ["O", "8f", 0.1827, 0.0555, 0.8118], ["O", "8f", 0.2127, 0.2292, 0.6071], ["O", "8f", 0.242, 0.1483, 0.125]], "relaxed_in": "r²SCAN+U (U = 2.3 eV on Co)", "starting_structure": "a calculated one from the Materials Project"}, "values": {"electron_mass_mₑ": null, "hole_mass_mₑ": null}, "ground_state": {"method": "r²SCAN+U", "program": "dft", "energy_above_hull_meV_per_atom": 53, "magnetic_order": "antiferromagnetic"}, "notes_on_the_results": {"notes": ["Electrons, whose edge lies at the zone-boundary point k = (0.5, 0.5, 0): 1.55 mₑ along b, 14.9 along c and 160 normal to the bc plane, with a harmonic mean of 4.17. Their density-of-states mass, with all bands and valleys, is 6.98 mₑ. At the edge's own wavevector, the next band of its spin lies 2.65 eV higher. Among the states within 0.1 eV of the edge, that vertical distance falls to about 2.50 eV.", "Holes, whose edge lies at the zone-boundary point k = (0.5, 0.5, 0): 1.03 mₑ along b, 37.6 along a and 61 normal to the ab plane, with a harmonic mean of 2.95. Their density-of-states mass, with all bands and valleys, is 5.23 mₑ. At the edge's own wavevector, the next band of its spin lies 0.83 eV lower. Among the states within 0.1 eV of the edge, that vertical distance falls to about 0.67 eV.", "With a gap under 0.1 eV the masses are unsure, since a slight error in the levels could close it, or change a light mass greatly.", "The remaining notes are on the crystal's structure and ground state.", "The crystal's relaxation moved far from the starting structure.", "Another structure of this formula, one from the Materials Project in space group P2_1/m, lies 26 meV per atom below the crystal."]}, "run_times": {"this_property": ["r²SCAN+U single point with band energies, 5 runs (30 atoms, 84 k-points, spin-polarised): from 54 s (bands at 68 k-points) to 2.5 min (bands at 320 k-points) on 16 vCPUs (AMD EPYC), summing to 9.5 min.", "BoltzTraP2, band interpolation and Boltzmann transport (30 atoms, 4 bands, 591 irreducible k-points): 7 s on 4 vCPUs (AMD EPYC).", "Together these used 2.5 vCPU-hours."]}}